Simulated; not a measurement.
{"formula": "Rb2Co2RhS4", "space_group": "Fmmm", "property": "a calculation that gave no result", "of": {"calculation": "a fit to the energies of spin orders", "settings": {"transition": "Curie"}}, "method": {"name": "a fit to the energies of spin orders, for the crystal as relaxed in r²SCAN", "program": "The DFT code for the ground state"}, "notes": ["The remaining notes are on the crystal's structure and ground state.", "r²SCAN's large moments can open a gap in a chalcogenide or pnictide of Fe, Co or Ni that is really a metal, as FeSe is, though a real gap may also be over twice as wide.", "r²SCAN can choose the wrong magnetic order, or give one to a crystal that really has none."], "caution": "The crystal's structure or ground state is in some doubt; see the notes after the results.", "structure": {"cell": {"a": 5.756, "b": 10.114, "c": 14.04}, "sites": [["Rb", "8i", 0, 0, 0.3385], ["Co", "8e", 0.25, 0.25, 0], ["Rh", "4a", 0, 0, 0], ["S", "16m", 0, 0.1748, 0.1067]], "relaxed_in": "r²SCAN", "starting_structure": "a calculated one from the Open Quantum Materials Database"}, "ground_state": {"method": "r²SCAN", "program": "dft", "energy_above_hull_meV_per_atom": 8, "magnetic_order": "ferromagnetic", "kind_of_order_is_decided_in_this_method": false}, "notes_on_the_results": {"notes": ["The calculation in r²SCAN gave no ordering temperature. The couplings were to be fitted to the energies of collinear orders. 16 runs were made, in cells of up to 18 atoms, of which 7 are left out, for moments that changed their sizes or directions. The k-meshes have 48 to 125 points. That leaves too few to fix the couplings, so there are no values. Spins that turn over or change size with their order don't follow a Heisenberg model.", "The remaining notes are on the crystal's structure and ground state.", "The magnetic order is undecided, since the lowest states are too close to rank with confidence."]}, "run_times": {"this_calculation": ["r²SCAN single point, 11 runs (spin-polarised): from 16 s (9 atoms, 5×5×5 k-mesh) to 53 s (18 atoms, 54 k-points) on 4 vCPUs (Intel Xeon), summing to 6.5 min.", "r²SCAN single point, 5 runs (18 atoms, 60 k-points, spin-polarised): 13 to 40 s each on 16 vCPUs, summing to 2.2 min.", "Together these used 61 vCPU-minutes."]}}